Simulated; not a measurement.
{"formula": "MgPd14Sn", "space_group": "P4/mmm", "property": "Mössbauer parameters", "of": {"nucleus": "119Sn"}, "method": {"name": "r²SCAN", "program": "dft", "known_error": "In our tests its isomer shifts missed 27 measured ones by 0.12 mm/s on average, and its splittings were typically a quarter off, and too large for tin(II)."}, "notes": ["The parameters are for atoms at rest. Velocities are for the γ ray of 23.87 keV. The splitting has the sign of eQVzz, for the excited level's tabulated quadrupole moment Q of −132 mb (Stone, IAEA, INDC(NDS)-0833, 2021).", "The isomer shift is against CaSnO₃ or SnO₂, from the density at the nucleus by a straight line that is fitted to the measured shifts of 27 sites. How well it ranks similar crystals hasn't been tested.", "Spin–orbit coupling is left out, which can move the gradients at and beside Sn. In our tests it moved some heavy elements' by next to nothing, and Bi's in Bi₂Se₃ by over half."], "values": {"sites": {"Sn": {"isomer_shift_mm_per_s": 1.41, "quadrupole_splitting_mm_per_s": 0.15, "Vzz_1e21_V_per_m2": -1.77, "asymmetry": 0, "Vzz_axis": "along c"}}}, "structure": {"cell": {"a": 5.576, "c": 7.838}, "sites": [["Mg", "1a", 0, 0, 0], ["Pd", "1b", 0, 0, 0.5], ["Pd", "1d", 0.5, 0.5, 0.5], ["Pd", "2e", 0, 0.5, 0.5], ["Pd", "2f", 0, 0.5, 0], ["Pd", "8r", 0.2493, 0.2493, 0.2498], ["Sn", "1c", 0.5, 0.5, 0]], "relaxed_in": "r²SCAN", "starting_structure": "a calculated one from the Alexandria database"}, "ground_state": {"method": "r²SCAN", "program": "dft", "energy_above_hull_meV_per_atom": 12, "magnetic_order": "none"}, "notes_on_the_results": {"notes": ["By Löwdin's projections, Sn's valence shell holds 1.31 s and 2.60 p electrons, of which the p orbital along the axis of Vzz holds 0.87 electrons, and the two across it 0.87 each on average. These counts move charge from anions to cations, so they compare only between sites with like neighbours, and to about 0.03 electron. In our tests an imbalance of under 0.2 electron followed the gradient poorly. In a few test crystals an s electron was worth about +3.6 mm/s of shift, and a p electron −0.4."]}, "run_times": {"this_property": ["r²SCAN single point with electric field gradients (16 atoms, 768 k-points): 23 s on 16 vCPUs (AMD EPYC).", "r²SCAN single point with electric field gradients (16 atoms, 392 k-points): 42 s on 4 vCPUs (AMD EPYC).", "r²SCAN single point (16 atoms, 864 k-points): 42 s on 16 vCPUs (AMD EPYC).", "Together these used 20 vCPU-minutes."]}}